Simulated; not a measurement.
{"formula": "YPtP", "space_group": "P-6m2", "property": "optical response and colour of a metal", "method": {"name": "r²SCAN", "program": "dft", "known_error": "In our tests on 21 metals, its reflectance near 633 nm missed the measured one by 4 percentage points in the median, but by 19 to 28 in copper, TiN and AuAl₂, and in an earlier test by 38 in VN."}, "notes": ["The spectrum is that of independent particles, without local fields or spin–orbit coupling. The free electrons' damping isn't calculated, but taken as 0.1 eV. The transitions between bands are smeared by 0.1 eV, and their lifetimes, which would smooth peaks and dips, are left out.", "A reflectance is a flat surface's at normal incidence, and the colour is that of its mirror reflection in daylight. They and ε are means over polarisations. The film is free-standing and has that mean ε, and the sunlight is AM1.5G. The sphere is far smaller than the wavelength, and a value for a range is a mean over photon energy.", "The lowest plasmon is taken as the first energy at which ε₁ rises through zero with an ε₂ under 2, or under 5 if that zero is sharp. The strongest peak of energy loss can lie far higher. Over 8 eV ε₁ often grazes zero, so the plasmon can be many eV wide, and another zero could have counted. Its energy hasn't been tested against measurement."], "values": {"unscreened_plasma_energy_of_free_electrons_eV": 4.24, "least_unscreened_plasma_energy_over_polarisations_eV": 4.15, "polarisation_of_plasmon_and_onset": "none, as they are those of the mean ε", "lowest_plasmon_eV": 15.87, "interband_onset_eV": null, "reflectance_percent": {"450 nm": 36, "550 nm": 39, "633 nm": 46, "650 nm": 46}, "permittivity_at_633_nm": {"ε1": 1.7, "ε2": 13}, "interband_ε2": {"0.5 eV": 14, "0.75 eV": 21, "1 eV": 12, "1.25 eV": 6.2, "1.5 eV": 14, "2 eV": 12, "3 eV": 8.7, "5 eV": 10}, "colour_CIELAB": {"L*": 70, "a*": 4, "b*": 5, "C*": 7}, "sunlight_absorbed_by_an_opaque_piece_percent": 54, "daylight_through_a_10_nm_film_percent": 39, "width_of_hyperbolic_range_eV": 0.0, "absorption_of_a_small_sphere_in_water_um2_per_um3": {"400 to 700 nm": 17, "700 to 1350 nm": 8.4}, "mean_interband_ε2_from_800_to_2500_nm": 13}, "structure": {"cell": {"a": 4.101, "c": 3.92}, "sites": [["Y", "1a", 0, 0, 0], ["Pt", "1d", "1/3", "2/3", 0.5], ["P", "1f", "2/3", "1/3", 0.5]], "relaxed_in": "r²SCAN", "starting_structure": "a calculated one from the Materials Project"}, "ground_state": {"method": "r²SCAN", "program": "dft", "energy_above_hull_meV_per_atom": 0, "magnetic_order": "none"}, "notes_on_the_results": {"notes": ["The DFT code found the electrons' ground state again for the spectrum, with its own PAW datasets, at the structure that an earlier build had relaxed. The spectrum's ε₁ includes, at each photon energy, the part from the empty bands above those that are summed, and from the atoms' cores where their datasets allow that.", "The free electrons' plasma energy is 4.24 eV (4.3 across c and 4.1 along c). The mean ε₁ first rises through zero at 1.18 eV, but with an ε₂ of 6.7 that is too damped to count as a plasmon. The lowest zero that is sharp, or has little loss, is the plasmon at 15.87 eV. By axis, the lowest plasmons are: none under 8 eV (a zero at 1.20 eV is too damped) across c and 1.10 eV along c.", "Up to 8 eV, the mean ε₂ of the transitions between bands has local peaks of 22 at 0.8 eV, 16 at 1.7 eV and 10 at 5.0 eV. It is already over 1 at 0.3 eV, the lowest energy that is looked at, so no onset is given. A clear window, in which it stays under 1 just above the plasmon, is looked for only where the plasmon lies under 5 eV.", "At 633 nm, by axis, ε is −1.5 + 14i across c and 8.2 + 9.5i along c. Depending on the polarisation, it reflects 51% across c and 36% along c, a contrast of 15 points.", "Between 0.5 and 5 eV, a small sphere of it in water absorbs with its most prominent peak at 1.00 eV, where its cross-section for each volume is 20 μm² per μm³ and ε is −3.4 + 2.1i for the polarisation that absorbs most. By 5 eV that cross-section has risen further, to 39. The sphere's plasmon needs ε₁ near −3.5 and a small ε₂.", "From 5.19 eV to 6.16 eV, ε₁ is negative for one polarisation and positive for another, and that is the widest of several such stretches. But to count as hyperbolic it has to be larger in size than ε₂ in both, and no such range is 0.05 eV wide. Within that stretch it comes nearest at 5.72 eV, where ε is −0.80 + 8.1i across c and 3.3 + 6.9i along c.", "ε₁ only grazes zero at the plasmon of 15.87 eV, so a small change in ε₁ would remove that crossing. At energies just above the plasmon it stays under 0.03, and it turns negative again at 16.28 eV. Its widest positive stretch after that is from 17.44 eV to the spectrum's end, at 24.00 eV."]}, "run_times": {"this_property": ["r²SCAN single point with independent-particle optics (3 atoms, 11×11×11 k-mesh, 29 empty bands, k·p interpolation between the k-points): 21 s on 16 vCPUs (Intel Xeon)."]}}